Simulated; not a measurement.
{"formula": "RbPtO2", "space_group": "Cmcm", "property": "magnetic ground state among collinear orders", "method": {"name": "r²SCAN", "program": "dft", "known_error": "On insulators without a U in our tests, it told rightly whether a magnet has a net moment or is an antiferromagnet in 124 of 135, missed measured ordered moments by 0.4 μB on average, and gave an order to 9 of 22 that really have none. Its competing phases and elements may have used any of our builds. Put on one zero, their energies agreed within 0.13 meV per atom in nine of ten, but about one magnetic run in fifty ended in another state."}, "notes": ["The moments are spins alone, and a site's is that within a sphere whose radius is about 0.4 of its atom's shortest bond.", "The values with spin–orbit coupling rest on a further run, with no atom moved and the spins started along c. All the others leave it out."], "caution": "Some of these results are doubtful; see the notes after them.", "structure": {"cell": {"a": 4.854, "b": 11.909, "c": 6.059}, "sites": [["Rb", "4c", 0, 0.1949, 0.25], ["Pt", "4c", 0, 0.4973, 0.25], ["O", "8f", 0, 0.3944, 0.5052]], "relaxed_in": "r²SCAN", "starting_structure": "a calculated one from the Alexandria database"}, "values": {"magnetic_order": "antiferromagnetic", "kind_of_order_is_decided_in_this_method": true, "net_moment_μB_per_formula_unit": 0.0, "site_moments_μB": {"Pt": [0.25, -0.25], "O": [0.21, -0.21, 0.18, -0.18]}, "with_spin_orbit": {"sizes_of_spin_moments_μB": {"Pt": 0.24, "O": 0.19}}, "without_it_on_the_same_k_points": {"sizes_of_spin_moments_μB": {"Pt": 0.25, "O": 0.2}}, "list_of_orders": [{"order": "the ground state's order (spins opposed in half of the Pt–Pt pairs at 3.02 Å, all at 4.86 Å and half at 6.44 Å)", "energy_meV_per_magnetic_atom": -18.8}, {"order": "spins opposed in half of the Pt–Pt pairs at 3.02 Å, half at 4.86 Å and 1/4 at 6.44 Å", "energy_meV_per_magnetic_atom": -18.7}, {"order": "spins opposed in half of the Pt–Pt pairs at 3.02 Å, none at 4.86 Å and none at 6.44 Å", "energy_meV_per_magnetic_atom": -18.5}, {"order": "spins opposed in half of the Pt–Pt pairs at 3.02 Å, none at 4.86 Å and all at 6.44 Å", "energy_meV_per_magnetic_atom": -18.5}, {"order": "parallel spins (0.4 μB on Pt)", "energy_meV_per_magnetic_atom": 0}]}, "ground_state": {"method": "r²SCAN", "program": "dft", "energy_above_hull_meV_per_atom": 10}, "notes_on_the_results": {"notes": ["By their coarse meshes of k-points, the list's energies can be several meV off.", "Spins are opposed in half of the Pt–Pt pairs at 3.03 Å. The spins form (111) layers 1.8 Å apart, two up and two down.", "This is the lowest state found from 11 collinear starts. The list's distances and energies, per Pt, are from rougher runs with fewer k-points, on the structure relaxed from parallel spins. With the two compared states relaxed and with the full k-points, this state lies 24 meV per Pt below parallel spins. The list leaves out further states, from +4.4 up. In the list, the state at 0 is a metal.", "In its magnetic order, a distortion strains the crystal by up to 0.7% and shifts atoms by up to 0.01 Å, which is averaged out in the structure that is given. Before that averaging, Pt has 4 O (2 at 1.95, 1 at 1.98 and 1 at 1.99 Å).", "Where a spin is spread over several atoms, as here, the gap in r²SCAN was typically about half of HSE06's in our tests."]}}